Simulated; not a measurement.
{"formula": "Eu2W3O12", "space_group": "C2/c", "property": "relaxed structure and ground state", "method": {"name": "B3LYP", "program": "dft", "in_general": "The crystal is relaxed with density functional theory in a plane-wave PAW code, using B3LYP, a hybrid functional that was fitted to molecules, with a fifth of exact exchange, with spin. DFT starts from a learned potential's guess (PET-MAD or PET-OMat) where that lies near the starting structure, and from the starting structure too where the guess goes far. A few collinear magnetic orders are tried wherever a moment survives, and the relaxation keeps the starting symmetry unless such an order lowers it. All this is at 0 K, for perfectly ordered crystals, without zero-point energy, spin–orbit coupling, a Hubbard U or long-range dispersion forces. Here r²SCAN relaxes each crystal first and searches its magnetic orders. B3LYP then relaxes it again on a coarser k-mesh, and its energy is corrected to the usual mesh by the change that r²SCAN shows between the two. In HSE06, where we tested it, that leaves an error of about 2 meV per atom in an insulator, and up to 20 in a metal. Where both functionals give a crystal no moments and a gap of over 0.15 eV, and r²SCAN shows that the coarser mesh displaces its structure, that is corrected in the same way."}, "notes": ["Eu's 4f electrons are in the valence. Functionals often place such levels poorly, and we haven't tested B3LYP on them."], "caution": "Some of these results are doubtful; see the notes after them.", "structure": {"cell": {"a": 7.788, "b": 11.671, "c": 11.595, "beta": 109.58}, "sites": [["Eu", "8f", 0.1636, 0.1224, 0.0926], ["W", "4e", 0, 0.8679, 0.25], ["W", "8f", 0.1443, 0.3945, 0.5498], ["O", "8f", 0.0536, 0.2844, 0.4447], ["O", "8f", 0.0628, 0.4623, 0.9268], ["O", "8f", 0.1281, 0.2094, 0.8878], ["O", "8f", 0.1384, 0.0503, 0.4603], ["O", "8f", 0.1605, 0.0439, 0.7167], ["O", "8f", 0.2236, 0.328, 0.697]], "relaxed_in": "B3LYP", "starting_structure": "a measured one from the Crystallography Open Database", "before_relaxation": {"space_group": "C2/c", "cell": {"a": 7.676, "b": 11.463, "c": 11.396, "beta": 109.63}, "sites": [["Eu", "8f", 0.1662, 0.1232, 0.0934], ["W", "4e", 0, 0.8682, 0.25], ["W", "8f", 0.1452, 0.3935, 0.5507], ["O", "8f", 0.052, 0.286, 0.442], ["O", "8f", 0.053, 0.459, 0.923], ["O", "8f", 0.132, 0.208, 0.888], ["O", "8f", 0.141, 0.05, 0.462], ["O", "8f", 0.161, 0.045, 0.721], ["O", "8f", 0.222, 0.32, 0.695]]}}, "values": {"volume_Å3_per_atom": 14.6, "density_g_per_cm3": 7.01, "formation_energy_eV_per_atom": -2.676, "band_gap_eV": 3.08, "least_direct_gap_eV": 3.08, "magnetic_order": "ferromagnetic", "net_spin_moment_μB_per_formula_unit": 12.0, "largest_atomic_spin_moment_μB": 5.9}, "measured": ["Measured at an unlisted temperature: a = 7.676 Å, b = 11.463 Å, c = 11.396 Å and β = 109.63° (Templeton and Zalkin, Acta Crystallographica 16, 762, 1963; COD 2310499). The relaxed volume is 5.1% larger. In the measured cell, the relaxed fractional coordinates put every atom within 0.10 Å of its measured place."], "notes_on_the_results": {"notes": ["Relaxed Eu₂W₃O₁₂: space group C2/c, 34 atoms in the primitive cell, 14.60 Å³ per atom, 7.01 g/cm³", "Neighbours: Eu has 8 O at 2.37 to 2.51 Å. W1 has 4 O (2 at 1.76 and 2 at 1.81 Å) [WO₄ tetrahedron, angles 105 to 120°]. W2 has 5 O (4 at 1.75 to 1.90 and 1 at 2.15 Å) [distorted WO₅ square pyramid]. O1, O5 and O6 have 1 W at 1.75 to 1.79 Å and 1 Eu at 2.37 to 2.48 Å. O2 has 2 W at 1.90 and 2.15 Å (108° apart) and 1 Eu at 2.43 Å. O3 and O4 have 1 W at 1.81 to 1.85 Å and 2 Eu at 2.38 to 2.51 Å. The shortest W–W distance is 3.27 Å, Eu–W 3.70 Å and Eu–Eu 3.95 Å.", "Formation energy: −2.676 eV per atom, from distorted bcc Eu (space group Cmme, antiferromagnetic in the lowest state that our search found in B3LYP), bcc W (space group Im-3m) and O₂ molecules.", "A moment of about 6 μB marks Eu as trivalent, or nearly so. The real trivalent ion has no moment in its ground state, since its orbital moment, which is left out here, cancels its spin. Functionals also tend to put its one empty majority-spin 4f level too low, which can make a gap far too narrow.", "Magnetism: ferromagnetic, with a net moment of 12.00 μB per formula unit (μ₀M = 0.563 T). The moments within atomic spheres, whose radii are about 0.4 of each atom's shortest bond and so grow with it, are Eu 5.90 μB. r²SCAN searched the magnetic orders from ten collinear starts, and its best with opposed spins was then relaxed in B3LYP, as were parallel spins. In B3LYP it lies 0.1 meV per Eu below them, which is too little to rank them. In r²SCAN itself, the best order with opposed spins lies 0.3 meV per Eu above parallel spins.", "r²SCAN had relaxed the crystal to 13.98 Å³ per atom.", "Band gap (B3LYP): 3.08 eV, direct, at a point near k = (0.67, 0, 0). Both edges belong to the majority spin. The conduction bands are as low at a point near k = (0.33, 0.33, −0.5), to within 0.01 eV. On this structure r²SCAN's gap is 0.49 eV, from a point near k = (0.68, 0.01, −0.08) to a point near k = (0.42, 0, −0.55), and its least direct gap within one spin is 0.50 eV. Here k is in the reciprocal axes of the conventional cell."], "on_the_method": {"caveats": ["A moment of about 6 μB marks Eu as trivalent, or nearly so. The real trivalent ion has no moment in its ground state, since its orbital moment, which is left out here, cancels its spin. Functionals also tend to put its one empty majority-spin 4f level too low, which can make a gap far too narrow."]}}, "run_times": {"this_calculation": ["The learned potential PET-OMat, first guess at the structure, which DFT may not use (34 atoms): 14 s on 4 vCPUs (Intel Xeon).", "r²SCAN single point, 20 runs (spin-polarised): from 39 s (34 atoms, 30 k-points, light settings) to 4.5 min (34 atoms, 96 k-points) on 16 vCPUs, summing to 42 min.", "r²SCAN single point (34 atoms, 8 k-points, spin-polarised): 1.9 min on 4 vCPUs (AMD EPYC).", "r²SCAN relaxation (34 atoms, 45 k-points, spin-polarised, 10 steps): 7.8 min on 16 vCPUs (AMD EPYC).", "B3LYP single point, 3 runs (34 atoms, spin-polarised): from 7.4 min (8 k-points) to 16 min (18 k-points) on 16 vCPUs (AMD EPYC), summing to 32 min.", "B3LYP single point, 2 runs (68 atoms, 4 k-points, spin-polarised): 25 to 37 min each on 32 vCPUs.", "PBEsol+U single point, 4 runs (spin-polarised): from 21 s (34 atoms, 9 k-points) to 84 s (68 atoms, 4 k-points) on 4 vCPUs (AMD EPYC), summing to 3.5 min.", "PBEsol+U search for the lowest filling of the orbitals (34 atoms, 9 k-points, spin-polarised, light settings): 2.4 min on 4 vCPUs (AMD EPYC).", "PBEsol+U search for the lowest filling of the orbitals (68 atoms, 4 k-points, spin-polarised, light settings): 6.1 min on 16 vCPUs (Intel Xeon).", "B3LYP relaxation (68 atoms, 4 k-points, spin-polarised, 10 steps): 4.8 h on 32 vCPUs (AMD EPYC).", "B3LYP relaxation (34 atoms, 8 k-points, spin-polarised, 10 steps): 80 min on 16 vCPUs (AMD EPYC).", "r²SCAN single point with band energies, 2 runs (34 atoms, 96 k-points, spin-polarised): 2.6 min (bands at 77 k-points) and 5.5 min (bands at 36 k-points) on 16 vCPUs.", "B3LYP single point with band energies (34 atoms, 18 k-points, bands at 4 k-points, spin-polarised): 36 min on 16 vCPUs (Intel Xeon).", "Together these used 243 vCPU-hours."]}}